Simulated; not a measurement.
{"formula": "LaRuZn4", "space_group": "Cmmm", "property": "optical response and colour of a metal", "method": {"name": "r²SCAN", "program": "dft", "known_error": "In our tests on 21 metals, its reflectance near 633 nm missed the measured one by 4 percentage points in the median, but by 19 to 28 in copper, TiN and AuAl₂, and in an earlier test by 38 in VN."}, "notes": ["The spectrum is that of independent particles, without local fields or spin–orbit coupling. The free electrons' damping isn't calculated, but taken as 0.1 eV. The transitions between bands are smeared by 0.1 eV, and their lifetimes, which would smooth peaks and dips, are left out.", "A reflectance is a flat surface's at normal incidence, and the colour is that of its mirror reflection in daylight. They and ε are means over polarisations. The film is free-standing and has that mean ε, and the sunlight is AM1.5G. The sphere is far smaller than the wavelength, and a value for a range is a mean over photon energy. The dip is the lowest clear local minimum from 390 to 750 nm, and its place is only rough.", "r²SCAN misplaces the f levels of La, so the transitions from or to them are unreliable.", "The lowest plasmon is taken as the first energy at which ε₁ rises through zero with an ε₂ under 2, or under 5 if that zero is sharp. The strongest peak of energy loss can lie far higher. Over 8 eV ε₁ often grazes zero, so the plasmon can be many eV wide, and another zero could have counted. Its energy hasn't been tested against measurement."], "values": {"unscreened_plasma_energy_of_free_electrons_eV": 3.79, "least_unscreened_plasma_energy_over_polarisations_eV": 2.6, "polarisation_of_plasmon_and_onset": "along c", "lowest_plasmon_eV": 13.76, "interband_onset_eV": null, "reflectance_percent": {"450 nm": 52, "550 nm": 50, "633 nm": 46, "650 nm": 45}, "permittivity_at_633_nm": {"ε1": 9.5, "ε2": 17}, "dip_in_reflectance": {"wavelength_nm": 690, "reflectance_percent": 44}, "interband_ε2": {"0.5 eV": 35, "0.75 eV": 28, "1 eV": 20, "1.25 eV": 16, "1.5 eV": 15, "2 eV": 18, "3 eV": 15, "5 eV": 7.7}, "colour_CIELAB": {"L*": 76, "a*": -2, "b*": -2, "C*": 3}, "sunlight_absorbed_by_an_opaque_piece_percent": 48, "daylight_through_a_10_nm_film_percent": 23, "width_of_hyperbolic_range_eV": 0.0, "absorption_of_a_small_sphere_in_water_um2_per_um3": {"400 to 700 nm": 13, "700 to 1350 nm": 6.9}, "mean_interband_ε2_from_800_to_2500_nm": 22}, "structure": {"cell": {"a": 5.397, "b": 8.508, "c": 5.253}, "sites": [["La", "2a", 0, 0, 0], ["Ru", "2d", 0, 0, 0.5], ["Zn", "4f", 0.25, 0.25, 0.5], ["Zn", "4l", 0, 0.5, 0.265]], "relaxed_in": "r²SCAN", "starting_structure": "a calculated one from the Alexandria database"}, "ground_state": {"method": "r²SCAN", "program": "dft", "energy_above_hull_meV_per_atom": 107, "magnetic_order": "none"}, "notes_on_the_results": {"notes": ["The free electrons' plasma energy is 3.79 eV (2.6 along a, 3.5 along b and 4.9 along c). The plasmon is given for light polarised along c, where the crystal conducts best. That polarisation's ε₁ first rises through zero at 1.25 eV, but with an ε₂ of 21 that is too damped to count as a plasmon. The lowest zero that is sharp, or has little loss, is the plasmon at 13.76 eV.", "Up to 8 eV, the mean ε₂ of the transitions between bands has a local peak of 20 at 2.2 eV. For light polarised along c, the ε₂ of the transitions between bands is already over 1 at 0.3 eV, the lowest energy that is looked at, so no onset is given. A clear window, in which it stays under 1 just above the plasmon, is looked for only where the plasmon lies under 5 eV.", "At 633 nm, depending on the polarisation, it reflects 47% along a, 43% along b and 47% along c, a contrast of 5 points by the unrounded values.", "The absorption of a small sphere of it in water has no strong, clear peak between 0.5 and 5 eV, but rises to 62 μm² per μm³ by 5 eV. The sphere's plasmon needs ε₁ near −3.5 and a small ε₂.", "From 2.36 eV to 3.57 eV, ε₁ is negative for one polarisation and positive for another, and that is the widest of several such stretches. But to count as hyperbolic it has to be larger in size than ε₂ in both, and no such range is 0.05 eV wide. Within that stretch it comes nearest at 2.71 eV, where ε is 4.6 + 19i along a, −0.88 + 13i along b and −5.4 + 21i along c."]}, "run_times": {"this_property": ["r²SCAN single point with independent-particle optics (6 atoms, 480 k-points, 120-point k-mesh for the optics, 92 bands, k·p interpolation between the k-points): 88 s on 4 vCPUs (Intel Xeon)."]}}